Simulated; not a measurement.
{"material": "amorphous SiO₂/largely crystalline HfO₂ with an oxide layer of 50% Ba and 50% Y", "family": "dipole layers between amorphous silica and largely crystalline hafnia", "design": {"dopant": "Y", "codopant": "Ba", "share": 50}, "added_cations_1e14_per_cm2": {"Ba": 3.63, "Y": 3.63}, "method": "Learned potentials made this structure. NEP89 quenched the two films, and PET-MAD relaxed them, and then, with every mass set to 25 u, melted the middle of the stack at 5000 K, held it at 3200 K for 4.5 ps, cooled it to 1400 K in 9 ps and then to 100 K, and relaxed it. r²SCAN at 500 eV (PAW, Γ point, dipole correction) then relaxed it for up to 12 steps, towards 0.12 eV/Å. Atoms tagged 0 stayed where the potentials put them, and those tagged 2 moved as one body. The undoped stacks' and crystalline oxides' values were calculated beforehand in the DFT code, with the same PAW files. A threshold shift is the vacuum step of a blank, which is the same stack with a layer of HfO₂, less this stack's.", "check_against_measurements": "This method missed its check: for six elements, differences between mean shifts were 0.32 V off, where 0.25 was allowed and predicting no change gives 0.44. That supports a large change's direction, and not its size. The other quantities are unchecked. No measured shift was compared for Ba. Measured with Y alone, in other stacks: −0.14 V for 0.1 nm of its oxide, and −0.22 V for 0.7 nm (Zheng et al., IEEE Transactions on Electron Devices, 2022).", "limits": "There is no silicon channel, gate metal or fixed charge, and the layer was put at the interface by hand. The potentials have no explicit long-range electrostatics. PET-MAD's energies favour large dipoles more than r²SCAN's do, so it probably exaggerates differences between layers. The slab's free faces can set its gap. The melt's height is fixed by an assumed volume for each oxide, which the added thickness mostly repeats.", "note": "This is one small glass. Its step scatters from glass to glass by 0.6 to 1.2 V, depending on the layer, so only the mean of many is a prediction. A state's shares are as the DFT code divides it among the atoms, and another division would give other shares.", "zero_of_the_shifts": "The blank only adds HfO₂ to HfO₂, which should shift nothing, yet its vacuum step lies 0.26 ± 0.05 V from that of the stack with no layer, for an unknown cause. So the zero of these shifts is unsure by about that much, and those from the blank were mostly more negative than the measured ones.", "threshold_shift_of_all_cells_V": {"mean": -1.091, "standard_error": 0.063, "cells": 128, "mean_from_the_stack_with_no_layer": -0.827}, "r2SCAN": {"vacuum_step_hafnia_less_silica_eV": -0.263, "slab_gap_eV": 3.619, "highest_filled_state_shares": {"O": 0.93, "Si": 0.0, "Hf": 0.05, "Ba": 0.03, "Y": 0.0}, "lowest_empty_state_shares": {"O": 0.57, "Si": 0.05, "Hf": 0.07, "Ba": 0.2, "Y": 0.1}, "threshold_shift_V": -1.075, "largest_force_left_eV_per_angstrom": 0.148, "dopants": {"Ba": {"effective_coordination_number": 5.14, "oxygen_bond_angstrom": 2.697, "share_of_its_oxygens_on_Si": 0.39, "share_of_its_oxygens_on_Hf": 0.61}, "Y": {"effective_coordination_number": 4.27, "oxygen_bond_angstrom": 2.179, "share_of_its_oxygens_on_Si": 0.71, "share_of_its_oxygens_on_Hf": 0.29}}, "Si_O_Si_bridges": 42, "oxygens_on_one_Si": 12, "O_O_bonds": 0}, "structure_from_the_learned_potentials": {"cell_angstrom": [10.5, 10.5, 30.0], "elements": "O Si O O O O Si O O O Si O O O Si O O Si O Si O Si O O O Si O Si Si O Si Si O O O O Si O O O O O Si O O O O O Si Si Si Si O O O O O O O O Si O O Si Si Si O O Si O Si O Hf O O O Hf Hf Hf O O O Hf Hf O O O Hf Hf O O Hf O O O O Hf O O Hf Hf Hf O O O O O O Hf O Hf O O O O O Hf O Hf Hf O Hf O Hf O O O O O O Hf O Hf O O O O O Hf Hf O O O O O O Ba O O Y O Ba Y Ba Ba O O O O O Y Y", "tags": "101011110110010110111010100010111101110000100001001010100100000101101100222222211122122112121111122112221122211121212121212121212211221212111211111111111111111111", "positions_angstrom": [[5.093, 0.331, 15.875], [9.276, 6.598, 9.038], [1.36, 10.17, 10.546], [2.996, 5.014, 5.32], [9.44, 0.851, 10.387], [6.931, 6.892, 15.042], [0.162, 6.262, 14.516], [7.65, 8.51, 13.064], [1.563, 6.036, 7.052], [8.32, 6.369, 10.377], [0.247, 0.684, 11.313], [9.256, 2.443, 7.605], [2.486, 1.594, 9.045], [4.528, 2.481, 17.356], [8.118, 1.306, 7.494], [7.252, 10.191, 10.973], [6.079, 7.93, 11.111], [5.619, 5.34, 8.592], [3.681, 0.493, 11.339], [2.778, 0.328, 10.028], [0.862, 7.682, 14.508], [3.418, 9.474, 7.575], [1.022, 5.124, 13.598], [8.483, 7.932, 8.519], [5.158, 3.116, 15.004], [4.455, 5.193, 6.023], [5.246, 6.572, 5.661], [1.819, 4.564, 6.388], [3.744, 3.11, 14.195], [4.248, 5.209, 7.681], [4.021, 0.204, 12.892], [0.721, 3.6, 10.544], [9.216, 6.393, 13.7], [9.857, 4.186, 11.104], [0.328, 7.123, 8.984], [7.008, 5.96, 12.509], [6.598, 9.2, 12.004], [1.957, 4.52, 11.095], [0.644, 3.569, 8.892], [4.739, 2.2, 7.738], [10.146, 8.079, 6.61], [4.772, 8.794, 6.999], [7.708, 6.99, 13.67], [6.522, 4.073, 8.072], [7.016, 1.912, 6.46], [3.622, 9.763, 9.177], [6.17, 6.789, 8.119], [5.481, 9.947, 12.916], [5.922, 2.996, 6.981], [5.887, 7.631, 6.746], [7.826, 1.11, 10.446], [8.675, 8.676, 7.094], [3.069, 9.674, 13.691], [8.685, 10.321, 7.142], [0.982, 2.143, 11.285], [0.257, 4.085, 6.285], [2.465, 3.141, 6.909], [10.44, 5.447, 15.893], [2.119, 8.528, 7.428], [7.323, 1.287, 8.909], [10.026, 3.853, 7.738], [3.101, 0.407, 6.842], [5.366, 3.873, 5.721], [6.783, 6.489, 10.94], [0.922, 7.451, 7.49], [5.502, 1.873, 16.152], [3.53, 4.39, 13.217], [9.201, 5.213, 8.139], [2.307, 5.263, 12.501], [5.763, 5.444, 10.212], [3.167, 1.871, 7.59], [7.318, 8.254, 6.256], [9.589, 2.421, 23.15], [8.234, 9.425, 24.61], [2.983, 5.921, 24.62], [8.234, 5.92, 24.612], [9.602, 5.92, 23.143], [6.932, 4.168, 24.249], [9.602, 9.422, 23.141], [9.342, 5.893, 21.0], [0.123, 2.284, 17.024], [6.795, 9.417, 20.883], [1.687, 7.67, 24.25], [6.939, 7.671, 24.241], [1.502, 5.893, 20.854], [8.175, 0.685, 22.66], [5.784, 2.423, 24.678], [0.03, 2.374, 19.084], [7.942, 7.691, 20.508], [2.926, 4.163, 22.669], [8.876, 3.343, 14.308], [1.679, 0.673, 24.257], [1.568, 9.405, 20.713], [6.492, 0.606, 18.987], [6.51, 7.791, 18.895], [4.728, 5.85, 17.189], [5.326, 9.442, 19.508], [0.531, 2.421, 24.68], [5.454, 4.168, 22.865], [5.317, 2.375, 19.348], [2.62, 4.198, 20.599], [4.349, 5.921, 23.148], [0.206, 4.168, 22.867], [5.794, 5.926, 24.67], [7.397, 2.29, 11.414], [9.326, 2.432, 20.918], [2.938, 7.673, 22.666], [5.453, 0.675, 22.865], [4.337, 2.422, 23.157], [6.81, 2.425, 20.753], [2.612, 0.68, 20.556], [4.081, 6.007, 20.951], [5.795, 9.42, 24.671], [6.513, 4.17, 18.916], [5.464, 7.673, 22.854], [9.226, 0.708, 18.97], [6.932, 0.674, 24.249], [4.064, 2.375, 20.994], [4.349, 9.423, 23.149], [0.118, 9.325, 19.136], [2.975, 2.424, 24.638], [2.663, 7.683, 20.536], [8.176, 4.162, 22.661], [7.93, 4.169, 20.489], [0.542, 5.924, 24.674], [1.282, 0.682, 18.987], [2.983, 9.424, 24.622], [1.512, 2.518, 20.595], [0.205, 0.675, 22.866], [2.924, 0.685, 22.671], [5.302, 6.043, 19.229], [4.066, 9.417, 21.081], [1.681, 4.168, 24.256], [8.226, 2.423, 24.629], [1.301, 7.566, 18.968], [0.216, 7.672, 22.857], [6.831, 5.952, 20.664], [8.189, 7.673, 22.656], [7.955, 0.678, 20.54], [0.1, 5.939, 19.371], [9.314, 9.424, 20.927], [0.541, 9.418, 24.673], [4.048, 4.183, 19.207], [9.288, 7.572, 19.003], [7.034, 2.142, 16.5], [9.32, 4.236, 18.945], [8.462, 0.087, 16.546], [4.022, 7.832, 19.026], [2.539, 3.145, 15.307], [1.467, 8.671, 12.714], [0.15, 9.562, 17.2], [7.592, 4.622, 16.54], [3.255, 4.311, 17.219], [2.221, 0.412, 16.647], [4.761, 8.036, 15.555], [3.778, 1.671, 13.492], [3.975, 0.541, 19.08], [1.465, 4.395, 18.696], [0.105, 10.463, 12.724], [2.593, 6.813, 12.325], [0.255, 3.386, 15.203], [8.268, 3.93, 12.404]]}, "structure_after_r2SCAN": {"cell_angstrom": [10.5, 10.5, 30.0], "elements": "O Si O O O O Si O O O Si O O O Si O O Si O Si O Si O O O Si O Si Si O Si Si O O O O Si O O O O O Si O O O O O Si Si Si Si O O O O O O O O Si O O Si Si Si O O Si O Si O Hf O O O Hf Hf Hf O O O Hf Hf O O O Hf Hf O O Hf O O O O Hf O O Hf Hf Hf O O O O O O Hf O Hf O O O O O Hf O Hf Hf O Hf O Hf O O O O O O Hf O Hf O O O O O Hf Hf O O O O O O Ba O O Y O Ba Y Ba Ba O O O O O Y Y", "tags": "101011110110010110111010100010111101110000100001001010100100000101101100222222211122122112121111122112221122211121212121212121212211221212111211111111111111111111", "positions_angstrom": [[5.317, 0.736, 15.537], [9.276, 6.598, 9.038], [1.222, 10.265, 10.435], [2.996, 5.014, 5.32], [9.447, 1.12, 10.455], [7.091, 6.996, 14.993], [0.217, 6.426, 14.248], [7.728, 8.529, 12.946], [1.563, 6.036, 7.052], [8.3, 6.364, 10.355], [0.282, 0.87, 11.311], [9.256, 2.443, 7.605], [2.486, 1.594, 9.045], [4.775, 2.858, 17.054], [8.118, 1.306, 7.494], [7.375, 10.238, 10.949], [6.108, 7.985, 11.022], [5.619, 5.34, 8.592], [3.446, 0.21, 11.456], [2.717, 0.3, 10.016], [0.718, 7.911, 14.174], [3.418, 9.474, 7.575], [1.185, 5.362, 13.371], [8.483, 7.932, 8.519], [5.452, 3.417, 14.639], [4.455, 5.193, 6.023], [5.246, 6.572, 5.661], [1.819, 4.564, 6.388], [4.013, 3.365, 13.875], [4.248, 5.209, 7.681], [4.149, 0.343, 12.94], [0.768, 3.718, 10.524], [9.217, 6.301, 13.528], [9.893, 4.264, 11.095], [0.328, 7.123, 8.984], [6.966, 6.005, 12.48], [6.66, 9.235, 11.921], [2.004, 4.709, 10.919], [0.644, 3.569, 8.892], [4.739, 2.2, 7.738], [10.146, 8.079, 6.61], [4.772, 8.794, 6.999], [7.755, 7.023, 13.573], [6.522, 4.073, 8.072], [7.016, 1.912, 6.46], [3.622, 9.763, 9.177], [6.17, 6.789, 8.119], [5.56, 10.017, 12.82], [5.922, 2.996, 6.981], [5.887, 7.631, 6.746], [7.82, 1.212, 10.456], [8.675, 8.676, 7.094], [3.215, 9.969, 13.93], [8.685, 10.321, 7.142], [1.107, 2.283, 11.273], [0.257, 4.085, 6.285], [2.465, 3.141, 6.909], [10.617, 5.628, 15.646], [2.119, 8.528, 7.428], [7.323, 1.287, 8.909], [10.026, 3.853, 7.738], [3.101, 0.407, 6.842], [5.366, 3.873, 5.721], [6.764, 6.514, 10.913], [0.922, 7.451, 7.49], [5.761, 2.246, 15.869], [3.702, 4.649, 12.922], [9.201, 5.213, 8.139], [2.445, 5.517, 12.264], [5.734, 5.463, 10.204], [3.167, 1.871, 7.59], [7.318, 8.254, 6.256], [9.746, 2.782, 22.866], [8.392, 9.786, 24.326], [3.141, 6.282, 24.336], [8.391, 6.281, 24.327], [9.759, 6.281, 22.859], [7.09, 4.529, 23.965], [9.759, 9.783, 22.857], [9.505, 6.259, 20.713], [0.378, 2.62, 16.742], [6.967, 9.757, 20.618], [1.844, 8.031, 23.966], [7.096, 8.032, 23.957], [1.666, 6.256, 20.581], [8.333, 1.046, 22.376], [5.942, 2.784, 24.394], [0.206, 2.706, 18.826], [8.123, 8.05, 20.218], [3.083, 4.524, 22.385], [9.221, 3.127, 14.076], [1.837, 1.034, 23.973], [1.72, 9.752, 20.398], [6.638, 0.973, 18.762], [6.665, 8.142, 18.593], [4.864, 6.17, 16.968], [5.508, 9.806, 19.27], [0.689, 2.782, 24.395], [5.612, 4.529, 22.581], [5.501, 2.731, 19.092], [2.777, 4.552, 20.323], [4.507, 6.282, 22.863], [0.363, 4.529, 22.583], [5.951, 6.287, 24.386], [7.294, 2.386, 11.376], [9.494, 2.776, 20.628], [3.095, 8.034, 22.381], [5.611, 1.036, 22.581], [4.495, 2.783, 22.872], [6.984, 2.794, 20.485], [2.779, 1.031, 20.282], [4.237, 6.364, 20.66], [5.952, 9.78, 24.387], [6.685, 4.538, 18.667], [5.622, 8.034, 22.569], [9.393, 1.071, 18.635], [7.09, 1.035, 23.964], [4.226, 2.719, 20.713], [4.506, 9.784, 22.865], [0.281, 9.686, 18.803], [3.133, 2.785, 24.354], [2.821, 8.048, 20.241], [8.334, 4.523, 22.377], [8.107, 4.529, 20.231], [0.7, 6.285, 24.39], [1.447, 1.046, 18.729], [3.14, 9.785, 24.337], [1.672, 2.877, 20.334], [0.363, 1.036, 22.582], [3.082, 1.046, 22.386], [5.469, 6.369, 18.992], [4.213, 9.783, 20.798], [1.838, 4.529, 23.972], [8.383, 2.784, 24.345], [1.48, 7.906, 18.664], [0.374, 8.033, 22.572], [6.997, 6.319, 20.395], [8.346, 8.034, 22.372], [8.14, 1.028, 20.237], [0.284, 6.296, 19.095], [9.475, 9.791, 20.617], [0.699, 9.779, 24.388], [4.216, 4.512, 18.936], [9.459, 7.914, 18.702], [7.274, 2.487, 16.281], [9.494, 4.584, 18.677], [9.028, 0.702, 15.847], [4.191, 8.217, 18.723], [2.837, 3.349, 15.016], [1.713, 8.985, 12.671], [0.419, 9.921, 16.879], [7.96, 4.902, 16.442], [3.416, 4.637, 16.956], [2.582, 0.76, 16.459], [5.181, 8.417, 15.811], [4.067, 1.943, 13.104], [4.13, 0.89, 18.78], [1.646, 4.748, 18.43], [0.235, 10.703, 12.753], [2.68, 7.076, 12.081], [0.578, 3.602, 14.898], [8.301, 3.945, 12.402]]}, "run_times": ["melt and quench of 2 cells with the learned potential PET-MAD, 64 runs (162 atoms): 2,029 to 4,530 s each on 4 vCPUs (AMD EPYC, Intel Xeon).", "r²SCAN relaxation, 128 runs (162 atoms): 105 to 1,453 s each on 16 vCPUs (AMD EPYC, Intel Xeon).", "HSE06 single point, 4 runs (162 atoms): 361 to 460 s each on 16 vCPUs (AMD EPYC)."]}